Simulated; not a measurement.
{"material": "amorphous Ge₄₁As₂₁Se₃₈", "family": "selector and phase-change alloys", "design": {"base": "Ge", "second": "Se", "second_percent": 38, "third": "As", "third_percent": 21, "fourth": null, "fourth_percent": 0}, "nominal_atomic_percent": {"As": 21.0, "Ge": 41.0, "Se": 38.0}, "method": "One cell of this glass, which learned potentials quenched from the melt and DFT then relaxed. One cell's values scatter about the glass's. The melts were cooled under a load, which was chosen to bring six trial glasses near their measured densities. So fast a quench leaves more disorder than a real glass has, and the composition may really crystallise or unmix. VASP then calculated the cells in r²SCAN+rVV10 at one k-point, without spin. A cell counts as relaxed if no force is over 0.15 eV/Å. A learned potential proposes how the ions follow a strain or a field, and directions in which it slides are pinned. That can leave one cell's modulus a fifth too high. The moduli are Voigt's averages, an upper bound. Neighbours are counted within 0.4 Å of the sum of their covalent radii but not across four-membered rings, and their means are over the atoms. The mean bond length averages each kind of bond's median. The formation energy is from the elements' crystals and molecules, whose runs had their own cutoff and k-meshes, with no correction. The electrons' responses are plain r²SCAN's. The spectrum is of independent electrons on a finer mesh, with the empty bands raised by HSE06's shift. Tauc's line is fitted where α is 100,000 to 400,000 per cm. The index is at 1550 nm, from that spectrum alone. The index leaves out the defects' absorption, below the Tauc gap or under 0.25 eV in r²SCAN. A nearly gapless cell's index can be a fifth from the others'.", "check_against_measurements": {"summary": "Against measurements on chalcogenide films and glasses, this method's mean error, and its root-mean-square error in a change, were: density 3% low and 4% (32 cases, and 1 with no value); Young's modulus 14% low and 20% (32 cases); index 7% high and 11% (18 cases); dielectric constant κ 4% high and 24% (8 cases, and 2 with no value); Tauc gap 22% low and 29% (27 cases). Over amorphous materials of all sorts, they were 1% high and 2% for 50 bond lengths, and 1% high and 13% for 53 coordination numbers. Between like materials the Tauc gap did no better than predicting no change. There were too few cases to judge dielectric constant κ. No formation energy or thermal conductivity was compared.", "properties": {"density": {"bar": "met", "least_change_taken_as_resolved": "10%"}, "Young's modulus": {"bar": "missed, with an error in a change of 20%, against a bar of 13% and 44% for predicting no change", "least_change_taken_as_resolved": "22%"}, "refractive index": {"bar": "missed, with an error in a change of 11%, against a bar of 3.5% and 22% for predicting no change", "least_change_taken_as_resolved": "13%"}, "mean bond length": {"bar": "missed, with an error in a change of 2.7% among films, against a bar of 2% and 22% for predicting no change", "least_change_taken_as_resolved": "4%"}, "mean coordination number": {"bar": "missed, with an error in a change of 13% (15% among films), against a bar of 10% and 69% for predicting no change", "least_change_taken_as_resolved": "17%"}}, "failed": {"Tauc gap, between like materials": "an error in a change of 29%, against a bar of 9% and 24% for predicting no change"}}, "atoms_in_the_cell": {"As": 20, "Ge": 40, "Se": 37}, "density_g_per_cm3": 4.682, "youngs_modulus_gpa": 30.026, "mean_coordination": 3.01, "mean_bond_length_angstrom": 2.442, "formation_energy_ev_per_atom": -0.077, "refractive_index": 3.407, "tauc_gap_ev": 1.081, "bulk_modulus_gpa": 25.212, "shear_modulus_gpa": 11.535, "hse06_gap_between_levels_at_gamma_ev": 0.372, "failures": ["It gave no response to a field. Its gap in r²SCAN is under 0.25 eV, which is too narrow for a finite field."], "structure_from_the_learned_potential": {"cubic_cell_side_angstrom": 13.748, "positions_angstrom": {"As": [[0.542, 1.463, 7.812], [11.155, 8.81, 5.034], [1.001, 0.859, 2.608], [7.251, 9.068, 0.29], [12.553, 3.121, 11.22], [13.416, 7.071, 2.134], [2.342, 1.851, 9.407], [9.943, 5.886, 12.245], [7.857, 6.735, 11.261], [5.02, 7.388, 5.246], [6.979, 10.489, 10.555], [2.641, 2.127, 1.187], [11.114, 9.672, 1.045], [12.921, 0.437, 0.974], [11.068, 7.238, 1.479], [9.678, 7.47, 3.535], [1.355, 3.992, 0.163], [2.281, 11.739, 0.261], [6.202, 6.995, 3.143], [1.325, 8.542, 5.666]], "Ge": [[0.025, 2.127, 13.1], [8.555, 11.477, 3.341], [10.972, 9.74, 11.445], [4.716, 7.909, 8.72], [11.113, 1.795, 2.083], [3.227, 12.986, 12.149], [3.256, 8.63, 4.105], [4.426, 10.477, 1.088], [7.72, 12.873, 11.281], [8.508, 9.112, 11.867], [9.46, 2.906, 8.932], [0.201, 2.951, 3.557], [1.439, 0.836, 11.542], [11.625, 7.292, 11.128], [8.908, 9.373, 2.079], [7.07, 11.64, 5.335], [6.948, 6.65, 13.548], [4.315, 5.966, 2.016], [6.111, 1.713, 5.357], [2.242, 4.323, 9.529], [3.549, 3.695, 2.844], [0.107, 5.154, 10.642], [7.207, 3.386, 11.956], [8.44, 10.406, 8.592], [9.111, 3.875, 6.657], [0.695, 10.973, 5.462], [13.417, 4.616, 1.853], [7.997, 12.976, 1.488], [12.615, 1.278, 9.555], [2.214, 9.801, 10.781], [5.847, 3.728, 8.372], [13.065, 7.346, 4.591], [11.819, 10.381, 3.264], [10.193, 3.733, 11.155], [2.267, 7.732, 7.928], [5.599, 13.623, 12.561], [6.118, 9.453, 6.111], [0.805, 12.669, 8.05], [10.571, 4.554, 4.544], [7.553, 4.924, 3.474]], "Se": [[3.151, 11.879, 10.048], [2.107, 3.798, 4.739], [10.48, 0.757, 8.716], [8.208, 12.405, 7.259], [4.492, 2.441, 6.93], [4.55, 4.854, 10.06], [5.562, 12.972, 1.177], [8.097, 8.569, 7.094], [5.799, 2.881, 3.236], [11.795, 2.163, 4.464], [2.39, 12.381, 6.154], [9.083, 12.258, 13.283], [9.242, 2.043, 12.476], [13.286, 13.202, 10.925], [3.938, 8.244, 11.043], [7.224, 2.139, 9.565], [12.638, 11.72, 6.722], [2.671, 7.668, 2.022], [5.392, 13.274, 4.784], [12.308, 6.118, 9.112], [7.202, 5.253, 7.161], [12.586, 5.362, 5.769], [0.361, 10.924, 3.107], [10.739, 10.141, 9.039], [4.686, 10.229, 7.784], [0.648, 9.039, 9.192], [8.394, 1.715, 5.832], [13.614, 6.652, 12.449], [3.898, 10.823, 3.515], [8.726, 1.467, 2.156], [11.216, 4.027, 1.165], [10.685, 12.404, 3.79], [1.012, 10.125, 12.818], [5.305, 2.205, 12.843], [1.734, 5.385, 7.486], [4.688, 5.846, 13.446], [8.039, 4.932, 1.058]]}}, "structure_relaxed_by_dft": {"cubic_cell_side_angstrom": 13.747, "positions_angstrom": {"As": [[0.625, 1.71, 7.745], [11.178, 8.841, 5.076], [0.982, 0.781, 2.507], [7.197, 9.031, 0.313], [12.621, 3.166, 11.161], [13.41, 7.061, 2.139], [2.394, 1.956, 9.409], [10.024, 5.861, 12.381], [7.933, 6.62, 11.36], [4.915, 7.385, 5.275], [6.926, 10.334, 10.537], [2.659, 2.068, 1.153], [11.109, 9.64, 1.055], [12.883, 0.365, 0.878], [11.034, 7.201, 1.55], [9.697, 7.472, 3.642], [1.371, 3.933, 0.141], [2.252, 11.804, 0.213], [6.127, 6.964, 3.201], [1.309, 8.55, 5.685]], "Ge": [[0.006, 2.102, 13.061], [8.471, 11.435, 3.332], [10.965, 9.818, 11.511], [4.773, 7.971, 8.813], [11.123, 1.726, 2.071], [3.221, 12.996, 12.07], [3.222, 8.688, 4.082], [4.442, 10.579, 1.069], [7.743, 12.731, 11.151], [8.52, 9.055, 11.896], [9.473, 3.126, 8.922], [0.195, 2.843, 3.546], [1.45, 0.857, 11.49], [11.635, 7.362, 11.247], [8.887, 9.328, 2.09], [7.046, 11.594, 5.36], [6.95, 6.602, 13.636], [4.257, 5.913, 2.074], [6.156, 1.703, 5.421], [2.269, 4.412, 9.553], [3.499, 3.607, 2.918], [0.142, 5.255, 10.619], [7.273, 3.356, 11.979], [8.417, 10.291, 8.598], [9.046, 4.014, 6.624], [0.686, 10.963, 5.511], [13.478, 4.583, 1.896], [7.946, 12.951, 1.479], [12.645, 1.41, 9.432], [2.152, 9.819, 10.755], [5.802, 3.691, 8.426], [13.061, 7.346, 4.582], [11.772, 10.401, 3.277], [10.269, 3.773, 11.192], [2.31, 7.711, 7.928], [5.624, 13.574, 12.435], [6.067, 9.426, 6.104], [0.882, 12.941, 7.881], [10.555, 4.571, 4.489], [7.486, 4.914, 3.592]], "Se": [[3.127, 11.886, 9.973], [2.114, 3.409, 4.855], [10.554, 1.018, 8.449], [8.192, 12.34, 7.307], [4.514, 2.237, 7.054], [4.565, 4.939, 10.08], [5.523, 13.036, 1.114], [8.051, 8.506, 7.049], [5.79, 2.884, 3.302], [11.813, 2.091, 4.46], [2.463, 12.359, 6.104], [9.004, 12.202, 13.275], [9.332, 1.989, 12.411], [13.354, 13.236, 10.692], [3.834, 8.243, 11.098], [7.276, 2.191, 9.594], [12.703, 11.864, 6.826], [2.699, 7.728, 1.981], [5.493, 13.314, 4.664], [12.269, 6.22, 9.164], [7.02, 5.244, 7.118], [12.594, 5.337, 5.716], [0.322, 10.994, 3.159], [10.701, 9.89, 9.047], [4.634, 10.241, 7.777], [0.643, 9.05, 9.115], [8.429, 1.747, 5.906], [13.695, 6.672, 12.473], [3.854, 10.906, 3.509], [8.742, 1.441, 2.16], [11.279, 3.962, 1.162], [10.599, 12.399, 3.825], [0.907, 10.263, 12.752], [5.323, 2.149, 12.778], [1.714, 5.363, 7.473], [4.718, 5.71, 13.512], [8.083, 4.968, 1.194]]}}, "run_times": ["melt and quench on a learned NEP in LAMMPS, and an anneal on PET-MAD-S 1.6, 6 runs (97 to 103 atoms): 974 to 1,254 s each on 4 vCPUs (AMD EPYC).", "r²SCAN+rVV10 relaxation in VASP, 6 runs (97 to 103 atoms): 666 to 1,485 s each on 16 vCPUs (AMD EPYC).", "r²SCAN response to a field in VASP, 3 runs (97 to 103 atoms): 2,319 to 3,628 s each on 16 vCPUs (AMD EPYC, Intel Xeon).", "r²SCAN+rVV10 force constants in VASP, 2 runs (97 to 103 atoms): 495 to 679 s each on 16 vCPUs (AMD EPYC, Intel Xeon).", "r²SCAN+rVV10 elastic constants in VASP, 6 runs (97 to 103 atoms): 626 to 1,518 s each on 16 vCPUs (AMD EPYC, Intel Xeon).", "HSE06 levels in VASP, 4 runs (97 to 103 atoms): 107 to 231 s each on 16 vCPUs (AMD EPYC, Intel Xeon).", "r²SCAN optical spectrum in VASP, 4 runs (97 to 103 atoms): 375 to 589 s each on 16 vCPUs (AMD EPYC).", "r²SCAN response to a field in VASP, with no result: 111 s on 16 vCPUs (AMD EPYC)."]}